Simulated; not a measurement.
{"formula": "MgS", "space_group": "R3m", "property": "large polarons", "method": {"name": "r²SCAN, by Fröhlich's model and Feynman's solution of it, from the band masses, the Born charges and the vibrations at Γ", "program": "dft", "known_error": "In our tests on six simple semiconductors and halides, the electrons' coupling lay within 20% of the value that follows from measurements in five (listed by Devreese, arXiv:cond-mat/0004497) and was half of it in CuCl (whose measured phonon we took from memory), and holes, edges of d or f bands and compounds of Pb, Bi or Po weren't tested."}, "notes": ["Masses are in electron masses, at the polar phonons' energy from each band edge, and α is the Fröhlich coupling. The model leaves out short-range forces, which can trap a carrier whatever its α.", "The remaining notes are on the crystal's structure and ground state.", "The gap in r²SCAN is typically 20 to 30% too narrow, by our tests."], "values": {"electron_frohlich_coupling": 0.904, "electron_polaron_binding_meV": 49, "electron_polaron_mass_m_e": 0.33, "hole_frohlich_coupling": 2.16, "hole_polaron_binding_meV": 119, "hole_polaron_mass_m_e": 2.7, "mean_longitudinal_polar_phonon_meV": 54}, "structure": {"cell": {"a": 4.019, "c": 29.198}, "sites": [["Mg", "3a", 0, 0, 0], ["Mg", "3a", 0, 0, 0.2217], ["Mg", "3a", 0, 0, 0.4442], ["S", "3a", 0, 0, 0.084], ["S", "3a", 0, 0, 0.306], ["S", "3a", 0, 0, 0.5282]], "relaxed_in": "r²SCAN", "starting_structure": "a calculated one from the Alexandria database"}, "ground_state": {"method": "r²SCAN", "program": "dft", "energy_above_hull_meV_per_atom": 26, "magnetic_order": "none"}, "notes_on_the_results": {"notes": ["ε∞ is 3.76 and ε₀ is 6.30, and 1/ε∞ − 1/ε₀, as a mean over directions, is 0.107. The longitudinal polar modes that screen most lie at about 54 meV.", "Electrons, at Γ: the conductivity mass is 0.28, and α uses ⟨√m⟩² = 0.28. Summed over the polar modes, α is 0.90, and with a mean phonon of 54 meV the length √(ħ/2mω) is 16.0 Å. The polaron is bound by 49.0 meV, and its mass is 0.33.", "Holes, at Γ: the conductivity mass is 1.5, and α uses ⟨√m⟩² = 1.6. Summed over the polar modes, α is 2.16, and with a mean phonon of 54 meV the length √(ħ/2mω) is 6.6 Å. The polaron is bound by 119 meV, and its mass is 2.7. With the band's anisotropy, the coupling adds to the polaron's mass, to first order, as α = 2.99 would in a round band. By direction and band, the masses run from about 0.30 to 4.0 or more, so one mass stands for them only roughly. The band is no ellipsoid, and by a rough estimate its warping could change the polaron's mass by a tenth to a fifth.", "Each band within 0.12 eV of an edge is calculated out to 0.4 Å⁻¹ from it, and interpolated smoothly between the calculated directions. The conductivity mass is from the carriers' mean squared speed in those bands, by Boltzmann's weights. Their kT is set to two fifths of the phonons' energy, so that a parabolic band's current would be carried at that energy.", "For the coupling and the range of masses, a band is taken as a parabola in each direction, which understates α and the polaron's mass where it flattens further out. Where it doesn't reach the phonons' energy, the parabola is fitted where it comes nearest to that, and is rough. In the coupling, a split-off band counts by its Boltzmann factor at 300 K, or is left out if it's over 0.04 eV away and flat in some direction. A polaron's mass is the conductivity mass times the factor that Feynman's whole solution gives for the ellipsoid that best fits its band.", "The remaining notes are on the crystal's structure and ground state.", "The crystal lies 26 meV per atom above another structure of this formula, a measured one (COD 9008672) in space group Fm-3m."]}, "run_times": {"this_property": ["r²SCAN DFPT Γ-point phonons, permittivity and Born charges with their ground state (6 atoms, 100 k-points, further k-points of its own for the field's response): 11 s on 16 vCPUs (AMD EPYC).", "r²SCAN single point with band energies (6 atoms, 100 k-points, bands at 56 k-points): 6 s on 4 vCPUs (AMD EPYC).", "Together these used 3.3 vCPU-minutes."]}}